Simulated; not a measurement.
{"series": "Co adatoms on faces of Nb", "what_changes": "the face", "about": "These values are gathered from the members' own records, and the series may have further members that aren't given here. A pair of members is compared in the methods that have both. The methods disagree on it if two put it in opposite orders, each by more than any stated margin, and it's otherwise too close to tell if one is within that margin. Signs are counted likewise. A percentage is null where the mean size is within the margin. Agreement between methods doesn't show that they're right.", "quantities": [{"quantity": "barrier for hopping, in the easiest direction, in eV", "methods_and_checks": ["Plane-wave PAW in the DFT code. Sites and paths were searched on a learned potential that was corrected to each member's first method, and were converged in every semilocal one, while any hybrid's values are single points. A barrier for hopping is the highest saddle on the lowest route that was found from the adatom's lowest site to a copy of it, less that site's energy. On flat faces, mostly of metals, r²SCAN+rVV10's barriers have a median error of 26% against 87 measurements, which misses our mark of 20%."], "members": [{"member": "Nb(100)", "r²SCAN+rVV10": 0.959, "PBEsol": 0.989, "RPBE": 1.06}, {"member": "Nb(110)", "note": "Its own record lists a doubt.", "r²SCAN+rVV10": 0.323, "PBEsol": 0.445, "RPBE": 0.386}], "agreement": {"margin": 0.02, "all methods": {"on_each_member's_sign": {"agree": 2, "disagree": 0}, "on_each_pair's_order": {"agree": 1, "disagree": 0}}, "PBEsol against r²SCAN+rVV10": {"on_each_member's_sign": {"agree": 2, "disagree": 0}, "on_each_pair's_order": {"agree": 1, "disagree": 0}, "mean_difference": 0.076, "mean_absolute_difference_as_percent_of_the_mean_size": 11.9, "mean_absolute_difference_in_changes_between_members_as_percent_of_their_mean_size": 14.5}, "RPBE against r²SCAN+rVV10": {"on_each_member's_sign": {"agree": 2, "disagree": 0}, "on_each_pair's_order": {"agree": 1, "disagree": 0}, "mean_difference": 0.082, "mean_absolute_difference_as_percent_of_the_mean_size": 12.8, "mean_absolute_difference_in_changes_between_members_as_percent_of_their_mean_size": 6.0}}}, {"quantity": "adsorption energy, in eV", "methods_and_checks": ["Plane-wave PAW in the DFT code. Sites and paths were searched on a learned potential that was corrected to each member's first method, and were converged in every semilocal one, while any hybrid's values are single points. An adsorption energy is from the clean slab and the free atom, and is negative where the atom binds. Against 26 measured adsorption energies of metal atoms, nearly all on metals, r²SCAN+rVV10's median error is 26% (0.53 eV; always guessing the measured median gives 15%), and it binds too strongly in 21. That misses our mark of 10%."], "members": [{"member": "Nb(100)", "r²SCAN+rVV10": -4.873, "PBEsol": -5.994, "RPBE": -4.617}, {"member": "Nb(110)", "note": "Its own record lists a doubt.", "r²SCAN+rVV10": -4.1, "PBEsol": -5.096, "RPBE": -3.893}], "agreement": {"margin": 0.02, "all methods": {"on_each_member's_sign": {"agree": 2, "disagree": 0}, "on_each_pair's_order": {"agree": 1, "disagree": 0}}, "PBEsol against r²SCAN+rVV10": {"on_each_member's_sign": {"agree": 2, "disagree": 0}, "on_each_pair's_order": {"agree": 1, "disagree": 0}, "mean_difference": -1.06, "mean_absolute_difference_as_percent_of_the_mean_size": 23.6, "mean_absolute_difference_in_changes_between_members_as_percent_of_their_mean_size": 16.2}, "RPBE against r²SCAN+rVV10": {"on_each_member's_sign": {"agree": 2, "disagree": 0}, "on_each_pair's_order": {"agree": 1, "disagree": 0}, "mean_difference": 0.232, "mean_absolute_difference_as_percent_of_the_mean_size": 5.2, "mean_absolute_difference_in_changes_between_members_as_percent_of_their_mean_size": 6.3}}}]}